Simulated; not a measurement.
{"formula": "RaLa2Cr2TiO9", "space_group": "Cmmm", "property": "effective masses", "method": {"name": "r²SCAN+U without spin–orbit coupling or phonons, as the bare bands' conductivity masses, averaged over each edge's carriers at 300 K", "program": "The DFT code and BoltzTraP2 26.3.1"}, "notes": ["A carrier's mass is the harmonic mean over directions.", "The distance to the next band is the least at one k-point, among the states within 0.1 eV of the edge.", "The moments are held in their order, which a real crystal may have lost at 300 K. Another order, even of nearly the same energy, can halve or double a heavy mass.", "Values are capped at 50 mₑ. A heavier mass is only rough, and the interpolation's noise can make it far too light.", "These masses can depend strongly on the U, and with the same U two codes differed by a quarter in one of our tests. Real carriers in such a crystal may hop as small polarons, which are left out.", "The remaining notes are on the crystal's structure and ground state.", "Nearly all the compounds of Ra from which the hull is built are copies of like elements' compounds, so a missing competing phase is likelier than usual.", "In our tests on oxides, the gap in r²SCAN with a U missed measured ones by 0.5 eV on average, and was about as often too wide as too narrow.", "r²SCAN+U can choose the wrong magnetic order, or give one to a crystal that really has none."], "caution": "Some of these results are doubtful; see the notes after them.", "values": {"electron_mass_mₑ": 3.6, "electron_masses_by_direction_mₑ": {"along c": 1.2, "along b": "over 50", "along a": "over 50"}, "electron_density_of_states_mass_mₑ": 10, "effective_density_of_conduction_states_at_300_K_per_cm3": 8.4e+20, "distance_to_the_next_conduction_band_of_its_spin_eV": 0.14, "hole_mass_mₑ": 4.5, "hole_masses_by_direction_mₑ": {"along a": 3.2, "along c": 4.6, "along b": 7.4}, "hole_density_of_states_mass_mₑ": 5.3, "effective_density_of_valence_states_at_300_K_per_cm3": 3.1e+20, "distance_to_the_next_valence_band_of_its_spin_eV": 0.0}, "structure": {"cell": {"a": 5.617, "b": 16.598, "c": 3.929}, "sites": [["Ra", "2a", 0, 0, 0], ["La", "4i", 0, 0.3287, 0], ["Cr", "4j", 0, 0.168, 0.5], ["Ti", "2c", 0.5, 0, 0.5], ["O", "2b", 0.5, 0, 0], ["O", "4f", 0.25, 0.25, 0.5], ["O", "4i", 0, 0.1755, 0], ["O", "8q", 0.2345, 0.4124, 0.5]], "relaxed_in": "r²SCAN+U (U = 1 eV on Cr and 1.4 eV on Ti)", "starting_structure": "a guess, made by putting other elements into another crystal's structure, with its cell estimated from like compounds, by learned potentials and a fit to DFT's volumes"}, "ground_state": {"method": "r²SCAN+U", "program": "dft", "energy_above_hull_meV_per_atom": 26, "magnetic_order": "antiferromagnetic"}, "notes_on_the_results": {"notes": ["Electrons: 1.19 mₑ along c, 240 along b and 330 along a, with a harmonic mean of 3.55. Their density-of-states mass, with all bands and valleys, is 10.4 mₑ. At the edge's own wavevector, the next band of its spin lies 0.23 eV higher. Among the states within 0.1 eV of the edge, that vertical distance falls to about 0.14 eV.", "The magnetic cell is twice as large as the crystal's primitive cell. That folds the bands, so the next band can be the same one, brought from another wavevector."], "on_the_method": {"known_error": "We have no test on magnets or on bands as narrow as its electrons' and holes', whose masses depend strongly on the functional and the U, and whose real carriers often hop as small polarons."}}, "run_times": {"this_property": ["r²SCAN+U single point with band energies, 6 runs (30 atoms, 120 k-points, spin-polarised): from 30 s (bands at 1 k-point) to 5.8 min (bands at 206 k-points) on 16 vCPUs (Intel Xeon), summing to 20 min.", "BoltzTraP2, band interpolation and Boltzmann transport (30 atoms, 20 bands, 457 irreducible k-points): 9 s on 4 vCPUs (AMD EPYC).", "Together these used 5.2 vCPU-hours."]}}